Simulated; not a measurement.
{"formula": "YCuAu", "space_group": "P-6m2", "property": "Mössbauer parameters", "of": {"nucleus": "197Au"}, "method": {"name": "r²SCAN", "program": "dft", "known_error": "Those of linear gold(I) were 11 to 38% too small, and those of square-planar gold(III) up to 1.9 mm/s off, most of all where the measured one is near zero."}, "notes": ["Spin–orbit coupling is left out, which can move the gradients at and beside Au. In our tests it moved some heavy elements' by next to nothing, and Bi's in Bi₂Se₃ by over half.", "The line was fitted to shifts from −1.47 to +2.45 mm/s, so one outside that range may be further off."], "values": {"sites": {"Au": {"isomer_shift_mm_per_s": null, "quadrupole_splitting_mm_per_s": 3.46, "Vzz_1e21_V_per_m2": 32.6, "asymmetry": 0, "Vzz_axis": "along c"}}}, "structure": {"cell": {"a": 4.414, "c": 3.554}, "sites": [["Y", "1a", 0, 0, 0], ["Cu", "1d", "1/3", "2/3", 0.5], ["Au", "1f", "2/3", "1/3", 0.5]], "relaxed_in": "r²SCAN", "starting_structure": "a calculated one from the Alexandria database"}, "ground_state": {"method": "r²SCAN", "program": "dft", "energy_above_hull_meV_per_atom": 53, "magnetic_order": "none"}, "notes_on_the_results": {"notes": ["The parameters are for atoms at rest. Velocities are for the γ ray of 77.3 keV. The splitting has the sign of eQVzz, for the ground level's tabulated quadrupole moment Q of +547 mb (Stone, IAEA, INDC(NDS)-0833, 2021).", "At Au the isomer shift comes out as +5.94 mm/s.", "By Löwdin's projections in the DFT code, Au's d orbitals hold 9.64 electrons, and dxy + dx²−y² − (dxz + dyz)/2 − dz² is −0.03, with z along the axis of Vzz. These counts move charge from anions to cations, so they compare only between sites with like neighbours, and to about 0.03 electron. A positive imbalance makes Vzz more positive, but uneven p orbitals, which aren't counted, often outweigh it.", "The isomer shift is against a source in Pt, from the density at the nucleus by a straight line that is fitted to the measured shifts of 12 sites. It misses those by nearly a fifth of their range, so the shift isn't given as a value."]}, "run_times": {"this_property": ["r²SCAN single point with electric field gradients (3 atoms, 19,375 k-points): 2.8 min on 4 vCPUs (Intel Xeon).", "r²SCAN single point with electric field gradients on a coarser k-mesh as a check (3 atoms, 8,303 k-points): 48 s on 4 vCPUs (Intel Xeon).", "r²SCAN single point (3 atoms, 4,275 k-points): 21 s on 4 vCPUs (AMD EPYC).", "Together these used 16 vCPU-minutes."]}}